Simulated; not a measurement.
{"film": "amorphous GeS₂", "gas": "H₂", "method": "Plane-wave PAW DFT in VASP 6.6.1, at Γ, in fixed periodic cells with one neutral molecule or atom of the gas. The learned potential PET-MAD-S 1.6, with D3, proposed the sites and paths, and chose the optimiser's steps. Any structure here was then relaxed on r²SCAN+rVV10's own forces, with a cutoff of 400 eV and VASP's standard PAW datasets for most non-metals. Those settings also gave the vibrations, and leave multiple bonds such as N₂'s about 1% too long. Energies are single points at those structures, with more accurate datasets and a cutoff of 600 eV, in r²SCAN+rVV10, rev-vdW-DF2, PBE0-D3(BJ) and r²SCAN. The last lacks long-range dispersion, and any of them may prefer another site or path than the first's. Spin is assumed to be absent. Energies have no zero-point or thermal term, unless they say so.", "cells": "The film is modelled by 6 periodic cells, with no surface, which were chosen from 10 for a low energy and a wide gap. First a learned NEP potential quenched them from the melt at a median of about 0.5 K/ps under 0.3 GPa, and the learned PET-MAD-S 1.6 annealed those. r²SCAN, in an earlier build of our DFT code, then aged each by keeping whichever of over 100 local disturbances lowered it, and r²SCAN+rVV10 relaxed it to zero stress. This case tried 5 of them, with their atoms relaxed again in VASP.", "check_against_measurements": "This case has no verdict of its own. r²SCAN+rVV10's medians, with zero-point energy, were compared with measurements by marks that were set beforehand. For He, Ne, H₂, O₂, Ar and N₂ in plain, melt-quenched amorphous SiO₂ they're 0.07 eV from silica glass's heats of solution on average, and five bind too strongly. That passes the mark of 0.1 eV, but is 64% of their mean size, so it shows little more than that they're small. SiO₂ of ordinary density that was built by bond switching does the same.", "known_errors": "These are in r²SCAN+rVV10, with percentages of the values' mean size. A case's cells scatter by 0.12 eV (33%) on average, as a standard deviation, so a median of five is itself rough. In cells of 22 films, nearly all of light elements, eight k-points, relaxing at the final settings, or single points in a second code (our DFT code) each moved the value by at most 0.006 eV (under 2%) on average, as did eight copies of the cell with one molecule, in the learned potential. A harder search from another seed found a site more than 0.05 eV lower in 1 of 30 cells, by 0.38 eV (57% of that one).", "film_alone": {"atoms_in_a_cell": {"Ge": 34, "S": 68}, "density_g_per_cm3": 2.72, "median_gap_at_Γ_eV": {"r²SCAN+rVV10": 1.5, "rev-vdW-DF2": 1.31, "PBE0-D3(BJ)": 2.79, "r²SCAN": 1.51}}, "definitions": "A cell's energy of solution is that of moving one molecule or atom from the vacuum to the lowest site found in that cell, and is negative where it binds. The gas has to stay whole, with no new covalent bond, though it may bind to a metal's ion, and H₂O, NH₃, HF and H₂ to any cation. The potential relaxed it from dozens of starts in each cell, and r²SCAN+rVV10 from the lowest few of those. A real film also has rare sites that cells so small lack, which could hold the first of a gas more tightly. The gas's vibrations are harmonic, with the film held. One whose force constant is negative or under 0.05 eV/Å² is listed as soft, and is raised to that wherever it's used. The film's strain energy is that of its atoms as they stand, with the gas taken away, minus the relaxed film's. Two of the film's atoms count as bonded up to 0.33 Å beyond their covalent radii's sum, but not a metal to a metal, Si or Ge, nor two cations that only share an edge. A bond is listed as broken or made only if their distance also changes by more than 0.5 Å.", "cells_with_a_value": 5, "free_gas_in_r²SCAN+rVV10": {"bonds_Å": [0.742], "wavenumbers_per_cm": [4400]}, "median_energy_of_solution_eV": {"r²SCAN+rVV10": -0.1, "rev-vdW-DF2": -0.12, "PBE0-D3(BJ)": -0.14, "r²SCAN": -0.02}, "methods_with_dispersion_agree": {"on_the_sign": true, "spread_eV": 0.04, "as_a_percent_of_r²SCAN+rVV10's": 40}, "r²SCAN+rVV10's_median_with_the_gas's_zero-point_energy_eV": -0.05, "by_cell": {"cell 1": {"energy_above_the_free_gas_eV": {"r²SCAN+rVV10": -0.12, "rev-vdW-DF2": -0.13, "PBE0-D3(BJ)": -0.15, "r²SCAN": -0.04}, "r²SCAN+rVV10": {"zero-point_energy_above_the_free_gas's_eV": 0.05, "gas's_wavenumbers_per_cm": [120, 140, 190, 210, 300, 4320], "gas's_bonds_Å": [0.748], "nearest_contacts_Å": "H···S 3.15, H···S 3.17, H···S 3.19, H···S 3.31, H···S 3.34, H···Ge 3.44", "gas's_Bader_charge": -0.01, "from_its_centre_to_the_untouched_film's_nearest_atom_Å": 3.29, "film's_largest_move_Å": "S 0.09", "film's_strain_energy_eV": 0.0, "film's_bonds_changed": "none", "gas's_atoms_from_its_centre_Å": "H 0.25 0.11 -0.25; H -0.25 -0.11 0.25", "film's_atoms_within_4_Å_of_that_centre": "S 0.25 -1.98 -2.62; S 3.04 -0.92 1.19; S -2.34 -2.50 0.01; S -0.19 -1.66 3.02; Ge -0.55 -3.30 -1.00; Ge -1.48 3.17 -0.63; S 2.17 2.83 0.03; Ge 1.68 -2.40 2.07; S 0.61 1.81 3.19"}}, "cell 2": {"energy_above_the_free_gas_eV": {"r²SCAN+rVV10": -0.1, "rev-vdW-DF2": -0.12, "PBE0-D3(BJ)": -0.14, "r²SCAN": -0.02}, "r²SCAN+rVV10": {"zero-point_energy_above_the_free_gas's_eV": 0.05, "gas's_wavenumbers_per_cm": ["soft", 130, 150, 220, 230, 4350], "gas's_bonds_Å": [0.746], "nearest_contacts_Å": "H···S 3.18, H···S 3.20, H···S 3.22, H···S 3.33, H···Ge 3.44, H···S 3.49", "gas's_Bader_charge": -0.01, "from_its_centre_to_the_untouched_film's_nearest_atom_Å": 3.26, "film's_largest_move_Å": "S 0.03", "film's_strain_energy_eV": 0.0, "film's_bonds_changed": "none", "gas's_atoms_from_its_centre_Å": "H 0.12 -0.15 0.32; H -0.12 0.15 -0.32", "film's_atoms_within_4_Å_of_that_centre": "S -2.82 -1.21 1.08; S 0.96 1.66 2.82; S 3.40 -0.42 -0.24; S -2.65 -0.37 -2.17; S -0.61 -3.27 -1.06; Ge -2.57 -2.19 -0.93; S -0.32 2.78 -2.73"}}, "cell 3": {"energy_above_the_free_gas_eV": {"r²SCAN+rVV10": -0.1, "rev-vdW-DF2": -0.09, "PBE0-D3(BJ)": -0.15, "r²SCAN": 0.0}, "r²SCAN+rVV10": {"zero-point_energy_above_the_free_gas's_eV": 0.07, "gas's_wavenumbers_per_cm": [190, 230, 230, 250, 300, 4310], "gas's_bonds_Å": [0.749], "nearest_contacts_Å": "H···S 2.98, H···S 3.07, H···S 3.11, H···Ge 3.17, H···S 3.17, H···Ge 3.21", "gas's_Bader_charge": -0.02, "from_its_centre_to_the_untouched_film's_nearest_atom_Å": 3.12, "film's_largest_move_Å": "S 0.14", "film's_strain_energy_eV": 0.01, "film's_bonds_changed": "none", "gas's_atoms_from_its_centre_Å": "H -0.26 0.26 0.06; H 0.26 -0.26 -0.06", "film's_atoms_within_4_Å_of_that_centre": "S -0.02 2.11 2.39; Ge 1.35 0.16 2.88; Ge -2.38 -2.11 0.51; S -2.78 -0.07 -1.73; S 2.15 2.44 -0.69; S -2.12 -0.80 2.52; S 3.17 -1.04 -0.67; S 0.90 -3.04 1.32; S 0.40 -2.85 -1.98; S -1.38 3.27 -0.49; Ge -2.27 2.07 -2.13; Ge 0.41 3.27 -1.84; Ge 3.27 0.87 -1.81"}}, "cell 4": {"energy_above_the_free_gas_eV": {"r²SCAN+rVV10": -0.1, "rev-vdW-DF2": -0.12, "PBE0-D3(BJ)": -0.13, "r²SCAN": -0.02}, "r²SCAN+rVV10": {"zero-point_energy_above_the_free_gas's_eV": 0.05, "gas's_wavenumbers_per_cm": ["soft", 120, 130, 200, 210, 4360], "gas's_bonds_Å": [0.746], "nearest_contacts_Å": "H···S 3.13, H···S 3.19, H···S 3.26, H···S 3.33, H···S 3.42, H···S 3.50", "gas's_Bader_charge": -0.01, "from_its_centre_to_the_untouched_film's_nearest_atom_Å": 3.36, "film's_largest_move_Å": "S 0.05", "film's_strain_energy_eV": 0.0, "film's_bonds_changed": "none", "gas's_atoms_from_its_centre_Å": "H -0.34 0.14 -0.06; H 0.34 -0.14 0.06", "film's_atoms_within_4_Å_of_that_centre": "S 1.90 0.36 -2.75; S -2.07 -2.68 -0.41; S 1.63 -2.36 1.86; S -1.09 2.77 -1.71; S 1.04 2.73 1.79; S 1.57 -2.97 -1.60; Ge 1.07 -1.63 -3.30; S -0.89 -0.79 3.77"}}, "cell 5": {"energy_above_the_free_gas_eV": {"r²SCAN+rVV10": -0.11, "rev-vdW-DF2": -0.13, "PBE0-D3(BJ)": -0.13, "r²SCAN": -0.04}, "r²SCAN+rVV10": {"zero-point_energy_above_the_free_gas's_eV": 0.04, "gas's_wavenumbers_per_cm": ["soft", "soft", "soft", "soft", 230, 4350], "gas's_bonds_Å": [0.747], "nearest_contacts_Å": "H···S 3.24, H···S 3.39, H···S 3.43, H···Ge 3.57, H···S 3.72, H···S 3.73", "gas's_Bader_charge": 0.0, "from_its_centre_to_the_untouched_film's_nearest_atom_Å": 3.38, "film's_largest_move_Å": "S 0.05", "film's_strain_energy_eV": 0.0, "film's_bonds_changed": "none", "gas's_atoms_from_its_centre_Å": "H 0.34 0.15 -0.05; H -0.34 -0.15 0.05", "film's_atoms_within_4_Å_of_that_centre": "S -1.35 -1.09 -2.89; S -0.41 2.56 -2.38; S 2.08 0.21 -2.95; Ge -0.02 0.64 -3.56; S -3.45 1.47 -1.20"}}}, "run_times": ["r²SCAN+rVV10 relaxation and vibrations of the free gas, in VASP (2 atoms): 198 s on 16 vCPUs (AMD EPYC).", "single points in r²SCAN+rVV10, then rev-vdW-DF2, then r²SCAN, then PBE0-D3(BJ), in VASP, 16 runs (2 to 104 atoms): 162 to 8,133 s each on 16 vCPUs (AMD EPYC, Intel Xeon).", "r²SCAN+rVV10 relaxation of the film alone, in VASP, 9 runs (102 atoms): 590 to 3,057 s each on 16 vCPUs (AMD EPYC, Intel Xeon).", "the search for sites and paths with the learned potential PET-MAD-S 1.6, 5 runs (104 atoms): 1,586 to 5,890 s each on 16 vCPUs (AMD EPYC, Intel Xeon).", "r²SCAN+rVV10 relaxation of the gas at a site, in VASP, 20 runs (104 atoms): 410 to 3,132 s each on 16 vCPUs (AMD EPYC, Intel Xeon).", "r²SCAN+rVV10 search for the saddle at a top, in VASP, 55 runs (104 atoms): 720 to 7,662 s each on 16 vCPUs (AMD EPYC, Intel Xeon).", "r²SCAN+rVV10 relaxations from both sides of the highest top, in VASP, 5 runs (104 atoms): 3,425 to 4,774 s each on 16 vCPUs (AMD EPYC, Intel Xeon).", "single points in r²SCAN+rVV10, in VASP, 10 runs (102 atoms): 462 to 1,098 s each on 16 vCPUs (AMD EPYC, Intel Xeon).", "r²SCAN+rVV10 vibrations of the gas in the held film, in VASP, 10 runs (104 atoms): 1,655 to 2,776 s each on 16 vCPUs (AMD EPYC, Intel Xeon)."]}